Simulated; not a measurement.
{"material": "amorphous Zr₇₅N₂₅", "family": "amorphous metals", "design": {"base": "Zr", "second": "N", "second_percent": 25, "third": null, "third_percent": 0, "fourth": null, "fourth_percent": 0}, "nominal_atomic_percent": {"N": 25.0, "Zr": 75.0}, "method": "One cell of this glass, which learned potentials quenched from the melt and DFT then relaxed. One cell's values scatter about the glass's. Where there is nitrogen, springs keep its atoms from pairing while a cell is hot, so a real melt might lose that nitrogen as gas. So fast a quench leaves more disorder than a real glass has, and the composition may really crystallise or unmix. VASP then calculated the cells in r²SCAN at one k-point, without spin. A cell counts as relaxed if no force is over 0.15 eV/Å. For the moduli, our DFT code relaxed the atoms of this cell further, to a tolerance of 0.01 eV/Å, in r²SCAN at one k-point, at VASP's volume and with spin treated as in VASP. No atom moved by more than 0.06 Å. Our DFT code then relaxed the atoms again under each of six strains, at ±1%. A cell gives no moduli if an atom then moves by over 0.15 Å. One k-point is coarse for a metal, so a finer mesh could move the moduli either way. The moduli are Voigt's averages, an upper bound. Neighbours are counted within the mean of their solid-angle shells (but within 0.4 Å of the sum of their covalent radii for a pair with N), and their means are over the atoms. The mean bond length averages each kind of bond's median. The formation energy is from the elements' crystals and molecules, whose runs had their own cutoff and k-meshes, with no correction.", "check_against_measurements": {"summary": "Against measurements on amorphous metals, this method's mean error, and its root-mean-square error in a change, were: density 3% high and 9% (31 cases); Young's modulus 9% low and 17% (58 cases, and 2 with no value). Over amorphous materials of all sorts, they were 1% high and 2% for 50 bond lengths, and 1% high and 13% for 53 coordination numbers. No formation energy or thermal conductivity was compared. Magnetisations were compared almost only for alloys rich in Fe, Co and Ni. The spins start parallel, so a dilute alloy can keep a moment here and really be no ferromagnet, as Co₄₅Y₅₅ did, with 0.12 T. Moduli for which DFT relaxed the atoms under strain, as here, weren't compared with measurements. In those that were, a learned potential proposed how the atoms shift, which relaxes them less fully, and so gives stiffer values. So this record's method is probably further below measured moduli, on average, than that comparison shows.", "properties": {"density": {"bar": "missed, with an error in a change of 9%, against a bar of 5.5% and 80% for predicting no change", "least_change_taken_as_resolved": "10%"}, "Young's modulus": {"bar": "unchecked", "least_change_taken_as_resolved": "22%"}}}, "atoms_in_the_cell": {"N": 26, "Zr": 77}, "density_g_per_cm3": 6.467, "youngs_modulus_gpa": 115.786, "mean_coordination": 11.146, "mean_bond_length_angstrom": 2.965, "formation_energy_ev_per_atom": -0.8, "bulk_modulus_gpa": 111.311, "shear_modulus_gpa": 43.639, "failures": [], "structure_from_the_learned_potential": {"cubic_cell_side_angstrom": 12.387, "positions_angstrom": {"N": [[6.466, 0.735, 8.029], [7.874, 8.389, 3.751], [10.375, 5.51, 7.346], [3.064, 10.917, 9.346], [5.37, 3.991, 0.77], [11.66, 9.258, 8.589], [9.95, 0.225, 10.614], [9.049, 4.941, 11.108], [4.687, 1.097, 10.311], [9.177, 2.684, 1.189], [9.123, 10.67, 5.555], [2.451, 0.395, 3.451], [5.717, 5.742, 6.47], [5.085, 9.491, 4.14], [0.438, 3.383, 7.376], [9.936, 4.856, 4.68], [0.669, 11.134, 6.952], [0.312, 0.913, 1.325], [1.323, 11.465, 11.493], [5.138, 6.822, 2.444], [4.925, 5.492, 10.748], [2.122, 9.394, 1.071], [5.597, 9.122, 8.764], [1.801, 7.21, 8.315], [8.678, 2.512, 9.08], [9.374, 11.087, 2.845]], "Zr": [[7.716, 2.321, 7.049], [10.188, 7.58, 8.247], [5.583, 9.763, 6.495], [5.28, 11.417, 9.298], [8.123, 11.981, 11.321], [5.454, 7.783, 10.695], [9.664, 0.264, 4.784], [1.619, 4.5, 1.765], [1.497, 4.039, 5.423], [8.98, 6.551, 3.545], [3.192, 6.148, 3.524], [4.274, 11.564, 3.61], [1.985, 11.649, 1.567], [10.331, 10.294, 10.077], [11.123, 7.279, 1.255], [10.375, 9.511, 3.984], [7.068, 7.627, 1.501], [12.314, 2.684, 9.541], [5.922, 7.344, 4.574], [11.435, 11.771, 2.268], [9.121, 4.577, 8.924], [0.355, 7.901, 9.996], [6.425, 7.279, 7.796], [1.469, 4.347, 11.196], [2.86, 11.429, 7.159], [6.313, 4.876, 2.618], [3.411, 8.84, 8.594], [1.018, 11.322, 4.717], [0.756, 10.833, 9.256], [8.437, 8.607, 5.986], [3.186, 8.946, 5.036], [5.579, 0.167, 6.071], [10.112, 0.939, 8.646], [9.062, 3.214, 3.413], [9.42, 2.571, 11.274], [1.907, 1.974, 0.323], [5.569, 4.734, 8.626], [11.09, 6.69, 5.582], [7.69, 9.485, 9.312], [4.292, 5.849, 0.582], [3.038, 6.136, 9.882], [11.364, 2.737, 1.097], [6.379, 10.076, 0.15], [9.319, 9.861, 0.931], [8.023, 11.617, 7.329], [11.784, 0.203, 11.671], [0.08, 9.775, 0.007], [1.721, 7.267, 0.314], [10.879, 3.608, 6.279], [3.074, 1.481, 5.271], [0.237, 5.53, 8.068], [6.875, 4.982, 11.52], [6.932, 2.523, 0.825], [8.735, 0.502, 1.767], [0.55, 1.115, 6.98], [0.674, 1.768, 3.4], [4.128, 8.847, 2.054], [4.371, 3.208, 11.211], [4.602, 1.863, 8.128], [3.024, 9.999, 11.464], [11.233, 5.338, 11.174], [11.711, 4.94, 3.349], [9.114, 4.96, 0.954], [8.088, 5.262, 6.058], [6.573, 1.595, 3.837], [8.947, 7.366, 11.152], [4.026, 2.685, 2.259], [6.82, 1.795, 9.982], [2.592, 0.56, 10.242], [0.775, 8.661, 6.986], [3.416, 6.354, 6.76], [10.923, 10.611, 6.939], [2.542, 3.528, 8.189], [7.335, 10.447, 3.809], [4.928, 0.289, 0.034], [5.049, 3.958, 5.484], [1.004, 8.708, 2.939]]}}, "structure_relaxed_by_dft": {"cubic_cell_side_angstrom": 12.379, "positions_angstrom": {"N": [[6.456, 0.74, 8.018], [7.88, 8.357, 3.631], [10.407, 5.509, 7.304], [3.05, 10.901, 9.351], [5.331, 4.024, 0.774], [11.656, 9.24, 8.508], [9.928, 0.263, 10.631], [9.059, 4.967, 11.118], [4.667, 1.117, 10.279], [9.108, 2.629, 1.22], [9.107, 10.666, 5.551], [2.494, 0.458, 3.383], [5.744, 5.751, 6.467], [5.129, 9.531, 4.126], [0.443, 3.356, 7.419], [9.873, 4.835, 4.713], [0.651, 11.175, 6.912], [0.339, 0.867, 1.314], [1.304, 11.44, 11.456], [5.134, 6.84, 2.428], [4.926, 5.53, 10.752], [2.127, 9.399, 1.012], [5.603, 9.102, 8.843], [1.791, 7.207, 8.295], [8.663, 2.51, 9.083], [9.403, 11.085, 2.861]], "Zr": [[7.69, 2.331, 7.067], [10.225, 7.551, 8.121], [5.612, 9.699, 6.558], [5.274, 11.375, 9.324], [8.158, 11.885, 11.321], [5.427, 7.843, 10.753], [9.678, 0.247, 4.747], [1.474, 4.612, 1.858], [1.449, 4.023, 5.411], [9.011, 6.579, 3.543], [3.19, 6.207, 3.554], [4.31, 11.632, 3.493], [2.01, 11.651, 1.494], [10.319, 10.237, 10.002], [11.234, 7.177, 1.266], [10.415, 9.531, 4.062], [7.04, 7.662, 1.523], [12.363, 2.753, 9.633], [5.898, 7.301, 4.608], [11.468, 11.69, 2.27], [9.18, 4.58, 8.917], [0.328, 7.852, 9.963], [6.446, 7.23, 7.843], [1.551, 4.519, 11.324], [2.845, 11.378, 7.181], [6.307, 4.894, 2.627], [3.398, 8.822, 8.608], [1.013, 11.297, 4.694], [0.746, 10.816, 9.251], [8.401, 8.615, 5.957], [3.244, 9.009, 4.991], [5.502, 0.075, 6.146], [10.089, 0.946, 8.676], [8.956, 3.179, 3.454], [9.39, 2.588, 11.288], [1.823, 2.049, 0.333], [5.58, 4.703, 8.605], [11.24, 6.613, 5.473], [7.7, 9.456, 9.275], [4.242, 5.84, 0.584], [3.071, 6.138, 9.846], [11.268, 2.609, 1.163], [6.395, 10.123, 0.26], [9.318, 9.789, 1.021], [8.008, 11.599, 7.275], [11.786, 0.219, 11.638], [0.057, 9.756, 12.303], [1.781, 7.339, 0.212], [10.874, 3.577, 6.318], [3.103, 1.503, 5.201], [0.248, 5.504, 8.056], [6.883, 5.024, 11.505], [6.882, 2.53, 0.842], [8.672, 0.449, 1.787], [0.605, 1.142, 7.03], [0.642, 1.723, 3.464], [4.154, 8.871, 2.019], [4.37, 3.229, 11.153], [4.582, 1.886, 8.129], [3.046, 10.026, 11.447], [11.215, 5.225, 11.243], [11.576, 4.73, 3.375], [9.092, 4.912, 0.991], [8.124, 5.256, 6.071], [6.545, 1.537, 3.869], [9.007, 7.396, 11.204], [3.992, 2.772, 2.214], [6.806, 1.771, 10.0], [2.569, 0.571, 10.259], [0.794, 8.629, 6.937], [3.391, 6.364, 6.772], [10.933, 10.663, 6.924], [2.597, 3.569, 8.11], [7.238, 10.364, 3.75], [4.929, 0.331, 12.366], [5.047, 4.029, 5.429], [0.976, 8.806, 2.851]]}}, "run_times": ["tight r²SCAN relaxation in our DFT code, 4 runs (97 to 103 atoms): 31 to 96 s each on 16 vCPUs (AMD EPYC, Intel Xeon).", "r²SCAN relaxations in our DFT code at a strain of each sign, 19 runs (97 to 103 atoms): 55 to 188 s each on 16 vCPUs (AMD EPYC, Intel Xeon)."]}